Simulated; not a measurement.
{"formula": "LaIrSi2", "space_group": "Cmcm", "property": "Mössbauer parameters", "of": {"nucleus": "193Ir"}, "method": {"name": "r²SCAN", "program": "dft", "known_error": "These runs use's own PAW data, which differ from the ground state's."}, "notes": ["Spin–orbit coupling is left out, which can move the gradients at and beside Ir. In our tests it moved some heavy elements' by next to nothing, and Bi's in Bi₂Se₃ by over half.", "Where the asymmetry is near 1, the signs and Vzz's axis say little."], "values": {"sites": {"Ir": {"isomer_shift_mm_per_s": 0.96, "quadrupole_splitting_mm_per_s": 0.69, "Vzz_1e21_V_per_m2": 3.91, "asymmetry": 0.96, "Vzz_axis": "along a"}}}, "structure": {"cell": {"a": 4.346, "b": 16.932, "c": 4.231}, "sites": [["La", "4c", 0, 0.1063, 0.25], ["Ir", "4c", 0, 0.3201, 0.25], ["Si", "4c", 0, 0.46, 0.25], ["Si", "4c", 0, 0.7506, 0.25]], "relaxed_in": "r²SCAN", "starting_structure": "a calculated one from the Alexandria database"}, "ground_state": {"method": "r²SCAN", "program": "dft", "energy_above_hull_meV_per_atom": 0, "magnetic_order": "none"}, "notes_on_the_results": {"notes": ["The parameters are for atoms at rest. Velocities are for the γ ray of 73 keV. The splitting has the sign of eQVzz, for the ground level's tabulated quadrupole moment Q of +751 mb (Stone, IAEA, INDC(NDS)-0833, 2021).", "By Löwdin's projections in the DFT code, Ir's d orbitals hold 8.11 electrons, and dxy + dx²−y² − (dxz + dyz)/2 − dz² is +0.01, with z along the axis of Vzz. These counts move charge from anions to cations, so they compare only between sites with like neighbours, and to about 0.03 electron. A positive imbalance makes Vzz more positive, but uneven p orbitals, which aren't counted, often outweigh it.", "The isomer shift is against Ir metal, from the density at the nucleus by a straight line that is fitted to the measured shifts of 7 sites. So few sites make the known error itself unsure, and five of them are complex ions, which we calculated in salts of our own choice."]}, "run_times": {"this_property": ["r²SCAN single point with electric field gradients (8 atoms, 2,560 k-points): 1.7 min on 4 vCPUs (Intel Xeon).", "r²SCAN single point with electric field gradients on a coarser k-mesh as a check (8 atoms, 1,200 k-points): 65 s on 4 vCPUs (Intel Xeon).", "r²SCAN single point (8 atoms, 540 k-points): 25 s on 4 vCPUs (AMD EPYC).", "Together these used 13 vCPU-minutes."]}}